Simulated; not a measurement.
{"formula": "SrNbO3", "space_group": "Imma", "property": "relaxed structure and formation energy", "method": {"name": "r²SCAN", "program": "dft", "known_error": "On oxides and halides in our tests, it missed measured formation enthalpies by 0.07 eV per atom and volumes by 1% on average. Its competing phases and elements may have used any of our builds. Put on one zero, their energies agreed within 0.13 meV per atom in nine of ten, but about one magnetic run in fifty ended in another state."}, "notes": ["A learned potential took the relaxation's first steps, and DFT finished it. No distortion of lower symmetry was looked for, except any that an order of spins or orbitals brings, so the crystal may be unstable against one.", "The hull is built from a list of measured and predicted phases of these elements, in the same method. Most of those were relaxed by a learned potential and then loosely by DFT, which in a few left the potential's cell as it was.", "In our tests the cohesive energies of 22 transition metals missed by 0.4 eV per atom on average, and a compound carries its elements' errors in proportion.", "The states at the Fermi level are averaged over about 0.1 eV.", "A label such as O1 counts that element's sites, in the structure's order.", "The formation energy is relative to fcc Sr (ferromagnetic in r²SCAN, unlike the real metal; the moments lower that metal by about 8 meV per Sr atom), bcc Nb and O₂ molecules."], "structure": {"cell": {"a": 5.696, "b": 8.038, "c": 5.721}, "sites": [["Sr", "4e", 0, 0.25, 0.498], ["Nb", "4a", 0, 0, 0], ["O", "4e", 0, 0.25, 0.958], ["O", "8g", 0.25, 0.0217, 0.25]], "relaxed_in": "r²SCAN", "before_relaxation": {"source": "a calculated one from the Open Quantum Materials Database", "space_group": "Imma", "cell": {"a": 5.708, "b": 8.057, "c": 5.74}, "sites": [["Sr", "4e", 0, 0.25, 0.4974], ["Nb", "4a", 0, 0, 0], ["O", "4e", 0, 0.25, 0.9499], ["O", "8g", 0.25, 0.0259, 0.25]]}}, "values": {"formation_energy_eV_per_atom": -3.093, "energy_above_hull_meV_per_atom": 1, "cohesive_energy_eV_per_atom": 6.44, "band_gap_eV": 0.0, "states_at_fermi_level_per_eV_per_atom": 0.25, "unenhanced_sommerfeld_coefficient_mJ_per_K2_per_mol_of_atoms": 0.58, "density_g_per_cm3": 5.79, "volume_Å3_per_atom": 13.1, "magnetic_order": "none", "dimensions_of_bonding": 3, "is_polar": false, "nearest_neighbours_Å": {"Nb–O": 2.02, "Sr–O": 2.63}, "neighbours": {"Sr": "12 O at 2.63 to 3.09 Å [SrO₁₂ cuboctahedron]", "Nb": "6 O (2 at 2.02 and 4 at 2.03 Å) [NbO₆ octahedron]", "O1": "2 Nb at 2.02 Å (166° apart) and 4 Sr (1 at 2.63, 2 at 2.86 and 1 at 3.09 Å)", "O2": "2 Nb at 2.03 Å (170° apart) and 4 Sr (2 at 2.72 and 2 at 2.98 Å)"}, "shortest_distances_of_other_pairs_Å": {"Sr–Nb": 3.49}, "lowest_mixture_of_other_formulas": [{"formula": "Sr7Nb6O21", "space_group": "R-3", "share_of_atoms": 0.486, "formation_energy_eV_per_atom": -3.182, "structure_is_from": "the Materials Project"}, {"formula": "SrNb2O4", "space_group": "Pbcm", "share_of_atoms": 0.3, "formation_energy_eV_per_atom": -2.891, "structure_is_from": "the Materials Project"}, {"formula": "Sr4Nb2O9", "space_group": "P6_3/m", "share_of_atoms": 0.214, "formation_energy_eV_per_atom": -3.182, "structure_is_from": "the Materials Project"}], "energy_above_that_mixture_meV_per_atom": 1}, "measured": ["Measured at an unlisted temperature, in space group Pnma: a = 5.689 Å, b = 8.068 Å and c = 5.694 Å (Hannerz et al., Journal of Solid State Chemistry 147, 421, 1999; COD 1521114). The relaxed volume is 0.2% larger. The relaxed crystal is more symmetric than the measured one: its cell's shape differs by strains of up to 0.5%, and its atoms are displaced by up to 0.18 Å. The measured crystal has twice as many atoms in its primitive cell.", "Measured on SrNbO3 (Pnma): volume 13.07 Å³/atom (diffraction)."], "notes_on_the_results": {"notes": ["Through its 12 O, Sr shares faces with 6 Sr and 8 Nb, and corners with 12 Sr. Through its 6 O, Nb shares faces with 8 Sr, and corners with 6 Nb (Nb–O–Nb 166 to 170°).", "Another structure of this formula, a measured one (COD 1521114) in space group Pnma, lies 2 meV per atom below the crystal, which counts as a tie, and has nearly the same volume.", "No lower state came from starting with parallel or opposed spins.", "Its electrons could fill whole bands, but these overlap the next by at least 1.94 eV."]}, "run_times": {"relaxation_and_ground_state": ["The learned potential PET-MAD, first guess at the structure, which DFT may not use (10 atoms): 13 s on 4 vCPUs (AMD EPYC).", "r²SCAN single point, 11 runs: from 5 s (10 atoms, 144 k-points, light settings) to 14 s (10 atoms, 5×5×5 k-mesh, spin-polarised, light settings) on 4 vCPUs (AMD EPYC), summing to 1.7 min.", "r²SCAN single point, 2 runs (20 atoms, 72 k-points, spin-polarised, light settings): 9 to 12 s each on 16 vCPUs (AMD EPYC).", "r²SCAN relaxation, 2 runs (10 atoms): 7 s (300 k-points, 5 steps) and 10 s (9×9×9 k-mesh, 6 steps) on 16 vCPUs.", "r²SCAN single point with band energies (10 atoms, 7×7×7 k-mesh, bands at 244 k-points): 9 s on 16 vCPUs (AMD EPYC).", "Together these used 20 vCPU-minutes."]}}